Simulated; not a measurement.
{"formula": "Sr6Si2O", "space_group": "P2_1/c", "property": "relaxed structure and formation energy", "method": {"name": "r²SCAN", "program": "dft", "known_error": "On alloys and other crystals with few anions or none in our tests, it missed measured formation enthalpies by 0.05 eV per atom and volumes by 1.5% on average. Its competing phases and elements may have used one too. Put on one zero, their energies agreed within 0.13 meV per atom in nine of ten, but about one magnetic run in fifty ended in another state."}, "notes": ["The hull is built from a list of measured and predicted phases of these elements, in the same method. Most of those were relaxed by a learned potential and then loosely by DFT, which in a few left the potential's cell as it was.", "A label such as Sr1 counts that element's sites, in the structure's order.", "The formation energy is relative to fcc Sr (ferromagnetic in r²SCAN, unlike the real metal; the moments lower it by about 8 meV per atom), diamond Si and O₂ molecules.", "Our list of phases has no other structure of this formula, so none was compared."], "caution": "Some of these results are doubtful; see the notes after them.", "values": {"formation_energy_eV_per_atom": -0.909, "energy_above_hull_meV_per_atom": 72, "cohesive_energy_eV_per_atom": 3.46, "band_gap_eV": 0.4, "gap_is_direct": false, "least_direct_gap_eV": 0.44, "density_g_per_cm3": 3.5, "volume_Å3_per_atom": 31.51, "magnetic_order": "none", "kind_of_order_is_decided_in_this_method": false, "dimensions_of_bonding": 3, "is_polar": false, "nearest_neighbours_Å": {"Sr–O": 2.59, "Sr–Si": 3.15}, "neighbours": {"Sr1": "1 O at 2.59 Å and 2 Si at 3.16 and 3.21 Å", "Sr2": "1 O at 2.67 Å and 3 Si (1 at 3.18, 1 at 3.44 and 1 at 3.58 Å)", "Sr3": "1 O at 2.59 Å and 3 Si (1 at 3.15, 1 at 3.43 and 1 at 3.59 Å)", "Si": "8 Sr at 3.15 to 3.59 Å [1 more Sr at 4.18 Å]", "O": "6 Sr (4 at 2.59 and 2 at 2.67 Å) [OSr₆ octahedron]"}, "shortest_distances_of_other_pairs_Å": {"Sr–Sr": 3.63}, "lowest_mixture_of_other_formulas": [{"formula": "Sr3SiO", "space_group": "Pnma", "share_of_atoms": 0.556, "formation_energy_eV_per_atom": -1.487, "structure_is_from": "the Materials Project"}, {"formula": "Sr2Si", "space_group": "Pnma", "share_of_atoms": 0.333, "formation_energy_eV_per_atom": -0.463, "structure_is_from": "the Materials Project"}, {"formula": "Sr", "share_of_atoms": 0.111}], "energy_above_that_mixture_meV_per_atom": 72}, "structure": {"cell": {"a": 7.205, "b": 7.627, "c": 12.574, "beta": 124.84}, "sites": [["Sr", "4e", 0.1511, 0.0254, 0.2421], ["Sr", "4e", 0.2358, 0.7052, 0.0486], ["Sr", "4e", 0.3409, 0.1868, 0.0482], ["Si", "4e", 0.2692, 0.0672, 0.7503], ["O", "2a", 0, 0, 0]], "relaxed_in": "r²SCAN", "before_relaxation": {"source": "a calculated one from the Alexandria database", "space_group": "P2_1/c", "cell": {"a": 7.202, "b": 7.731, "c": 12.586, "beta": 124.67}, "sites": [["Sr", "4e", 0.1454, 0.0279, 0.2419], ["Sr", "4e", 0.2352, 0.7014, 0.051], ["Sr", "4e", 0.3468, 0.1834, 0.051], ["Si", "4e", 0.2727, 0.0745, 0.7506], ["O", "2a", 0, 0, 0]]}}, "notes_on_the_results": {"notes": ["DFT reaches this structure both by itself and after a learned potential has taken the relaxation's first steps. No distortion of lower symmetry was looked for, except any that an order of spins or orbitals brings, so the crystal may be unstable against one.", "With a gap as narrow as this crystal's, r²SCAN can put the wrong valley lowest, as it does in Ge.", "No lower state came from starting with parallel spins. A rougher run with a net moment of 2 μB held in the primitive cell lay 6.3 meV per atom lower, so a state with moments probably lies lower. In the run that had moments, the largest on an atom was 0.03 μB.", "The band gap is indirect, from the zone-boundary point k = (0.5, 0, 0) to a point near k = (0, 0.07, 0.08). The least direct gap lies at the zone-boundary point k = (0.5, 0, 0). Here k is in the reciprocal axes of the conventional cell.", "In r²SCAN, a gap as narrow as this crystal's is often half the real one, or less."]}, "run_times": {"relaxation_and_ground_state": ["The learned potential PET-MAD, first guess at the structure, which DFT may not use (18 atoms): 11 s on 4 vCPUs (Intel Xeon).", "r²SCAN single point, 8 runs (18 atoms): from 7 s (60 k-points, light settings) to 36 s (144 k-points, spin-polarised) on 16 vCPUs (AMD EPYC), summing to 2.1 min.", "r²SCAN single point (18 atoms, 24 k-points, spin-polarised): 37 s on 4 vCPUs (AMD EPYC).", "r²SCAN relaxation, 5 runs (18 atoms): from 9 s (24 k-points, 4 steps) to 40 s (72 k-points, spin-polarised, 6 steps) on 16 vCPUs (AMD EPYC), summing to 94 s.", "r²SCAN single point with band energies, 3 runs (18 atoms, 48 k-points): from 11 s (bands at 22 k-points) to 22 s (bands at 97 k-points) on 16 vCPUs (AMD EPYC), summing to 44 s.", "Together these used 74 vCPU-minutes."]}}